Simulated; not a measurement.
{"formula": "MgF2", "space_group": "Pa-3", "property": "Seebeck coefficient against doping and temperature", "of": {"carriers": "holes"}, "method": {"name": "Boltzmann equation at a constant relaxation time, on HSE06's bands with spin–orbit coupling, as our own script fitted them to its levels and r²SCAN's", "program": "The DFT code and BoltzTraP2 26.3.1"}, "notes": ["BoltzTraP2 interpolated the bands from 53 k-points that symmetry leaves distinct, and misses further points near the edges by about 1 meV.", "Each mass is that of one parabolic band with as many holes and the same conductivity or Seebeck coefficient.", "While one sign of carrier conducts, the coefficient depends on how the relaxation time changes with energy, and not on its length. The second set of values has scattering in proportion to the density of states, which in doped crystals missed measurements by more, nearly always falling short, and sometimes had the wrong sign.", "Doping only moves the Fermi level in the static crystal's bands, which is crude at 10²¹ per cm³. Phonon drag and polarons are left out, and whether the crystal can be so doped or so heated isn't calculated.", "The remaining notes are on the crystal's structure and ground state.", "A real form can lie above another if it is made at high pressure or temperature. DFT can also misrank two forms, as r²SCAN puts rutile above anatase, and hcp Co above bcc.", "The gap of a halide in r²SCAN is typically 25 to 35% too narrow, by our tests."], "caution": "Some of these results are doubtful; see the notes after them.", "values": {"net_doping_per_cm3": [1e+18, 1e+19, 1e+20, 1e+21], "seebeck_coefficient_microvolt_per_K": {"300 K": [809, 611, 414, 226], "600 K": [894, 695, 497, 300], "900 K": [927, 729, 530, 332]}, "seebeck_coefficient_with_scattering_by_density_of_states_microvolt_per_K": {"300 K": [728, 530, 334, 157], "600 K": [839, 640, 443, 250], "900 K": [894, 696, 498, 302]}, "conductivity_over_relaxation_time_1e18_per_ohm_m_s": {"300 K": [0.0042, 0.042, 0.42, 4.1], "600 K": [0.0035, 0.035, 0.34, 3.4], "900 K": [0.0029, 0.029, 0.29, 2.8]}, "fermi_level_below_the_valence_band_top_eV": {"300 K": [-0.17, -0.11, -0.05, 0.01], "600 K": [-0.41, -0.29, -0.17, -0.05], "900 K": [-0.67, -0.49, -0.31, -0.13]}, "conductivity_mass_in_electron_masses": {"300 K": [6.8, 6.8, 6.8, 6.9], "600 K": [8.2, 8.2, 8.2, 8.3], "900 K": [9.7, 9.7, 9.8, 9.9]}, "seebeck_mass_in_electron_masses": {"300 K": [12, 12, 12, 12], "600 K": [11, 11, 11, 11], "900 K": [9.6, 9.6, 9.6, 9.5]}, "highest_power_factor_over_relaxation_time_1e10_W_per_m_K2_s": {"300 K": 21, "600 K": 31, "900 K": 31}, "doping_at_that_power_factor_per_cm3": {"300 K": 1e+21, "600 K": 1e+21, "900 K": 1e+21}, "seebeck_coefficient_at_that_power_factor_microvolt_per_K": {"300 K": 226, "600 K": 300, "900 K": 332}, "gap_of_these_bands_eV": 9.38}, "structure": {"cell": {"a": 4.936}, "sites": [["Mg", "4a", 0, 0, 0], ["F", "8c", 0.341, 0.341, 0.341]], "relaxed_in": "r²SCAN", "starting_structure": "a calculated one from the Materials Project"}, "ground_state": {"method": "r²SCAN", "program": "dft", "energy_above_hull_meV_per_atom": 57, "magnetic_order": "none"}, "notes_on_the_results": {"notes": ["The holes are so heavy that they may hop rather than move in bands, which the calculation assumes.", "The bands are r²SCAN's, corrected by a fit to HSE06's own levels at 46 k-points. Near the edges the fit misses a point that is left out of it by about 1 meV, on average.", "The bands have a gap of 9.38 eV, against a gap of 8.02 eV in r²SCAN with spin–orbit coupling.", "Within 0.3 eV of their top, the valence bands have maxima at Γ (one valley, shared by 2 bands), at Γ (one valley, 0.04 eV lower) and at X (3 valleys, 0.09 eV lower). Valleys with a barrier of under 15 meV between them count as one.", "The highest power factor is sought among the dopings of 10¹⁷ to 10²¹ per cm³ that give the coefficient the carriers' own sign, and leave the Fermi level within 0.5 eV of the gap. At 300, 600 and 900 K it is still rising at one of those limits.", "The remaining notes are on the crystal's structure and ground state.", "The crystal lies 57 meV per atom above another structure of this formula, one from the Materials Project in space group P4_2/mnm."], "on_the_method": {"known_error": "In our only tests with gaps over 1 eV in r²SCAN, on three oxides and TiCoSb, whose gaps reach 2.2 eV, it fell short of all 14 measured coefficients, typically by a third."}}, "run_times": {"this_property": ["r²SCAN+SOC single point with band energies, 2 runs (12 atoms, 5×5×5 k-mesh, bands at 35 k-points): 8 to 9 s each on 16 vCPUs (AMD EPYC).", "r²SCAN+SOC single point with band energies, 2 runs (12 atoms, 5×5×5 k-mesh): 7 s (bands at 6 k-points) and 9 s (bands at 7 k-points) on 4 vCPUs (AMD EPYC).", "Gaussian-process model of a hybrid's correction to the bands, 3 runs: 1 s each on 4 vCPUs (AMD EPYC), summing to 3 s.", "HSE06+SOC single point with band energies, 2 runs (12 atoms, 32 k-points, light settings): 61 s (bands at 18 k-points) and 67 s (bands at 22 k-points) on 16 vCPUs (AMD EPYC).", "BoltzTraP2, band interpolation and Boltzmann transport (12 atoms, 14 bands, 53 irreducible k-points): 6 s on 4 vCPUs (AMD EPYC).", "BoltzTraP2, band interpolation and search for valleys (12 atoms, 14 bands, 53 irreducible k-points): 2 s on 4 vCPUs (AMD EPYC).", "Together these used 40 vCPU-minutes."]}}